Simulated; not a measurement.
{"property": "adsorption energy", "adsorbate": "iPrOH", "adsorbate_name": "isopropanol", "adsorbate_formula": "C3H8O", "surface": "bare monoclinic ZrO₂(-111)", "series": ["Adsorption of water and the alcohols, ROH, on bare monoclinic ZrO₂(-111), changing the group R", "Adsorption of iPrOH on bare oxides, changing the oxide", "Adsorption of iPrOH on monoclinic ZrO₂(-111), changing how the surface is ended"], "definition": "The energy of the slab with one adsorbate, less those of the relaxed clean slab and the free adsorbate, so that a negative one means binding. It has no zero-point, thermal or spin–orbit term.", "method": "Plane-wave PAW DFT, with a dipole correction and Gaussian smearing of 0.01 eV, extrapolated to none. r²SCAN+rVV10 relaxed the slabs at a cutoff of 570 eV with the Γ point. rev-vdW-DF2, RPBE-D3, HSE06-D3 and ωB97M-V are self-consistent single points on those structures, at 510 eV (570 for ωB97M-V). D3 is the dftd3 library's, with zero damping for RPBE and Becke–Johnson damping for HSE06. The free adsorbate is in a box, at Γ, relaxed from a conformer that the learned potential OrbMol chose. The DFT code's cutoffs are the middle of a smooth edge, and its single points have its search for lower electronic states. The slab's runs have no spin, and that with the adsorbate was tested for a magnetic state.", "slab": "The slab was cut from the bulk crystal, with 3 trilayers, of which the lowest is held. Its back is bare and relaxed. Its cell has 72 O and 36 Zr, and one adsorbate on one side, which is 0.75 per nm².", "search": "The learned potential PET-MAD with D3 and another learned potential proposed poses from 240 starts and 48 further moves. DFT took a few steps in 10 trials, and went on to relax 4. The search was for the whole molecule, and didn't look for its reactions, whose products may lie much lower. Starts were put in contact, so a barrier may lie between the gas and a structure here.", "known_errors": "Against 25 measured energies of small molecules on bare MgO, TiO₂ and ZnO, r²SCAN+rVV10 passed our check. It missed them by 0.12 eV on average (20% of their mean), always binding too strongly, and changes between like cases by 0.08 eV (23%). The other methods' errors in the energies were 9% in rev-vdW-DF2, 17% in RPBE-D3, 24% in HSE06-D3 and 19% in ωB97M-V. In 76 adsorptions of molecules on silicon and, less often, its oxide and nitride, mostly weak ones, the mean differences from our values corrected to CCSD(T) were 8% (0.05 eV) for r²SCAN+rVV10, 10% for rev-vdW-DF2, 12% for ωB97M-V, 15% for RPBE-D3 and 17% for HSE06-D3. In 70 random cases, two searches that were at least as thorough as this one differed by over 0.05 eV in five (by up to 1.2 eV, or about 50%), and in a sixth only one of them found a minimum with the molecule whole. So a lower structure is missed in a few per cent or more. In 25 cases, 1.3 to 2 times the area moved the energy by 0.02 eV on average (1%), and 0.19 at most. In 27 cases on nine crystalline faces, a slab half as thick again moved it by 0.01 eV on average (1%) and 0.08 at most, but on rutile TiO₂(110) the thickness moved it by up to 0.3 eV (12%).", "adsorption_energy_eV": {"r²SCAN+rVV10": -1.56, "rev-vdW-DF2": -1.39, "RPBE-D3": -1.25, "HSE06-D3": -1.57, "ωB97M-V": -1.58}, "agreement": "The 5 functionals agree on the sign. They span 0.33 eV, or 21% of r²SCAN+rVV10's value.", "log10_of_the_desorption_rate_per_s": {"about": "Only an estimate, which takes the binding energy for the barrier. Its prefactor of 1e16 per second is assumed, and could be off by two or three powers of ten. Each 0.1 eV of error in the energy is about another, and r²SCAN+rVV10 mostly binds too strongly, so the true rate is probably higher, and may lie outside the range. A reaction may come first.", "150 °C": {"r²SCAN+rVV10": -3, "range_over_the_functionals": [-3, 1]}, "300 °C": {"r²SCAN+rVV10": 2, "range_over_the_functionals": [2, 5]}}, "in_r²SCAN+rVV10": {"geometry": {"about": "A bond here is a distance within 0.4 Å of the sum of two covalent radii, or 0.3 Å with H.", "binding": "Its O is bonded to 1 Zr of the surface. It donates 1 hydrogen bond.", "bonds_to_the_surface": {"adsorbate O (which had bonds to 1 C and 1 H) to surface Zr (which had bonds to 6 O)": {"ang": [2.25], "bond_index_ICOBI": [0.39]}}, "hydrogen_bonds_ang": [{"adsorbate O–H···O": 1.53}], "height_of_its_lowest_O_over_the_outermost_O_ang": 0.72, "its_most_changed_bonds_free_and_adsorbed_ang": {"O–H": [[0.961, 1.033]], "C–O": [[1.432, 1.444]]}, "angles_free_and_adsorbed_deg": {"at its bonded O": [[108.0], [111.5]]}, "largest_move_in_the_slab_but_for_H_ang": {"O": 0.4}, "shortest_distance_to_its_periodic_images_ang": 8.99}, "parts_of_the_energy_eV": {"straining_the_slab": 0.41, "straining_the_adsorbate": 0.15, "joining_the_two_in_those_shapes": -2.12}, "rVV10's_term_within_the_whole_eV": -0.33, "bader_charges_e": {"net_on_the_adsorbate's_atoms": 0.0, "at_its_closest_bonds_before_and_after": {"adsorbate O (which had bonds to 1 C and 1 H)": [-1.11, -1.23], "surface Zr (which had bonds to 6 O)": [2.65, 2.68]}}, "dipole_of_the_free_adsorbate_debye": 1.6, "shift_of_the_vacuum_level_on_adsorption_eV": -0.49, "other_relaxed_structures": [{"binding": "Its O is bonded to 1 Zr of the surface. It donates 1 hydrogen bond.", "closest_bonds": ["adsorbate O (which had bonds to 1 C and 1 H) to surface Zr (which had bonds to 6 O), 2.25 Å"], "energy_from_the_same_zero_eV": -1.53}], "structure": {"about": "In Å, from the slab's nearest atom, with z along the outward normal.", "cell_ang": [[11.97, 0.0, 0.0], [-4.981, 11.115, 0.0], [0.0, 0.0, 30.0]], "adsorbate": ["C 1.35 1.21 2.93", "C 2.04 2.06 1.90", "C 2.28 3.48 2.36", "O 1.22 2.13 0.71", "H 0.40 1.65 3.22", "H 1.16 0.21 2.54", "H 1.97 1.12 3.82", "H 3.00 1.61 1.62", "H 2.75 4.08 1.57", "H 1.34 3.96 2.63", "H 2.94 3.49 3.23", "H 0.73 1.23 0.54"], "nearest_atoms_of_the_slab": ["O 0.00 0.00 0.00", "Zr 1.63 2.93 -1.35", "O -0.40 2.36 -1.33", "O 3.64 2.53 -0.64", "Zr -1.62 0.74 -0.97", "O 2.06 0.94 -1.96", "Zr 1.05 -1.00 -1.47", "O 3.59 6.35 -0.46", "O 0.49 4.72 -1.03", "Zr 4.13 0.49 -1.19", "Zr 4.74 4.43 -0.94", "O 2.91 -1.06 -0.45", "O -0.71 -0.21 -2.49", "O 2.82 4.52 -2.13", "O -2.73 2.64 -0.44"]}}, "orbital_levels_from_the_vacuum_eV": {"about": "A thin slab's edges differ from a thick crystal's, and may be those of either face. An empty level within 1.2 eV of the vacuum is left out.", "r²SCAN+rVV10": {"clean_slab_over_the_whole_zone": {"highest_filled": -6.85, "lowest_empty": -2.74}, "free_adsorbate": {"highest_filled": -6.49}, "with_the_adsorbate_on_the_mesh": {"highest_filled": -6.4, "lowest_empty": -2.22, "shares_of_those_on_the_adsorbate": [0.0, 0.0]}}, "HSE06": {"clean_slab_over_the_whole_zone": {"highest_filled": -7.54, "lowest_empty": -2.34}, "free_adsorbate": {"highest_filled": -7.42}, "with_the_adsorbate_on_the_mesh": {"highest_filled": -7.09, "lowest_empty": -1.83, "shares_of_those_on_the_adsorbate": [0.0, 0.0]}}}, "runs_below": "They are those on the slab with its adsorbate, and any that ran out of memory. The references' had like inputs, and are left out with their warnings. The first steps were stopped after six on purpose, which the DFT code can call a failure.", "run_times": ["relaxations with a learned potential, and not DFT (120 atoms): 30 s on one shared H100.", "search for poses with the learned potential PET-MAD-S 1.6.0 and D3 (120 atoms): 1,467 s on 16 vCPUs (AMD EPYC).", "r²SCAN+rVV10 first steps from several poses in the DFT code, 3 runs (120 atoms): 255 to 591 s each on 8 vCPUs (AMD EPYC).", "r²SCAN+rVV10 relaxation, 4 runs (120 atoms): 108 to 418 s each on 8 vCPUs (AMD EPYC).", "r²SCAN+rVV10 single point, 2 runs (120 atoms): 324 to 331 s each on 8 vCPUs (AMD EPYC).", "rev-vdW-DF2 and RPBE single points (120 atoms): 60 s on 8 vCPUs (AMD EPYC).", "HSE06 single point (120 atoms): 14 s on one H200.", "ωB97M-V single point (120 atoms): 39 s on one H200."]}